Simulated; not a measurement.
{"formula": "Ag2PtBr8", "space_group": "C2/m", "property": "relaxed structure and formation energy", "method": {"name": "r²SCAN+rVV10", "program": "dft", "known_error": "On layered crystals in our tests, it missed measured formation enthalpies by 0.08 eV per atom and volumes by 1.9% on average. Its competing phases and elements may have used any of our builds. Put on one zero, their energies agreed within 0.13 meV per atom in nine of ten, but about one magnetic run in fifty ended in another state."}, "notes": ["DFT took every step of the relaxation. No distortion of lower symmetry was looked for, except any that an order of spins or orbitals brings, so the crystal may be unstable against one.", "The values with spin–orbit coupling rest on a further run, with no atom moved. All the others leave it out.", "The hull is built from a list of measured and predicted phases of these elements, in the same method. Most of those were relaxed by a learned potential and then loosely by DFT, which in a few left the potential's cell as it was.", "In our tests the cohesive energies of 22 transition metals missed by 0.4 eV per atom on average, and a compound carries its elements' errors in proportion.", "A label such as Br1 counts that element's sites, in the structure's order.", "The formation energy is relative to fcc Ag, fcc Pt and solid Br₂.", "Our list of phases has no other structure of this formula, so none was compared.", "r²SCAN+rVV10 puts Cu's and Ag's filled d levels too high, so such a compound's gap is typically 1 to 2 eV too narrow, and can close."], "structure": {"cell": {"a": 10.833, "b": 9.97, "c": 6.884, "beta": 113.22}, "sites": [["Ag", "4i", 0.1465, 0, 0.5707], ["Pt", "2a", 0, 0, 0], ["Br", "4i", 0.2353, 0, 0.2726], ["Br", "4i", 0.4042, 0, 0.8317], ["Br", "8j", 0.0656, 0.1763, 0.8041]], "relaxed_in": "r²SCAN+rVV10", "before_relaxation": {"source": "a calculated one from the Alexandria database", "space_group": "C2/m", "cell": {"a": 12.035, "b": 11.186, "c": 7.072, "beta": 117.69}, "sites": [["Ag", "4i", 0.1442, 0, 0.6088], ["Pt", "2a", 0, 0, 0], ["Br", "4i", 0.2173, 0, 0.3122], ["Br", "4i", 0.4031, 0, 0.8321], ["Br", "8j", 0.0681, 0.158, 0.8248]]}}, "values": {"formation_energy_eV_per_atom": -0.26, "energy_above_hull_meV_per_atom": 77, "cohesive_energy_eV_per_atom": 2.47, "band_gap_eV": 1.09, "gap_is_direct": false, "least_direct_gap_eV": 1.26, "density_g_per_cm3": 5.1, "volume_Å3_per_atom": 31.06, "magnetic_order": "none", "formation_energy_with_spin_orbit_eV_per_atom": -0.257, "band_gap_with_spin_orbit_eV": 1.06, "least_direct_gap_with_spin_orbit_eV": 1.22, "dimensions_of_bonding": 2, "is_polar": false, "nearest_neighbours_Å": {"Br–Br": 2.43, "Pt–Br": 2.48, "Ag–Br": 2.59}, "neighbours": {"Ag": "6 Br (4 at 2.59 to 2.75 and 2 at 3.22 Å) and 1 Ag at 2.93 Å [AgBr₆ trigonal prism]", "Pt": "6 Br (4 at 2.48 and 2 at 2.50 Å) [PtBr₆ octahedron]", "Br1": "1 Pt at 2.50 Å and 1 Ag at 2.59 Å (Pt–Br–Ag 90°)", "Br2": "1 Br at 2.43 Å and 1 Ag at 2.66 Å (Br–Br–Ag 157°)", "Br3": "1 Pt at 2.48 Å and 2 Ag at 2.75 and 3.22 Å"}, "shortest_distances_of_other_pairs_Å": {"Ag–Pt": 3.61}, "lowest_mixture_of_other_formulas": [{"formula": "Ag2PtBr6", "space_group": "R-3", "share_of_atoms": 0.818, "formation_energy_eV_per_atom": -0.411, "structure_is_from": "our own calculations"}, {"formula": "Br2", "share_of_atoms": 0.182}], "energy_above_that_mixture_meV_per_atom": 77}, "notes_on_the_results": {"notes": ["Through its 6 Br, Ag shares faces with 1 Ag and 1 Pt, and an edge with 1 Pt. Through its 6 Br, Pt shares faces with 2 Ag, and edges with 2 Ag.", "The strongest bonds, judged by their lengths, form layers, and the shortest contact between those is Br–Br at 3.71 Å.", "No lower state came from starting with parallel or opposed spins.", "The band gap is indirect, from the zone-boundary point k = (0, 0, 0.5) to a point near k = (0.89, 0, −0.22). The least direct gap lies at a point near k = (0.09, 0, 0.27). Here k is in the reciprocal axes of the conventional cell."]}, "run_times": {"relaxation_and_ground_state": ["The learned potential PET-MAD, first guess at the structure, which DFT may not use (11 atoms): 16 s on 4 vCPUs (AMD EPYC).", "r²SCAN+rVV10 single point, 7 runs (11 atoms): from 11 s (24 k-points, light settings) to 25 s (24 k-points, spin-polarised, light settings) on 4 vCPUs (Intel Xeon), summing to 2.1 min.", "r²SCAN+rVV10 relaxation, 5 runs (11 atoms): from 8 s (18 k-points, 7 steps) to 16 s (24 k-points, 14 steps) on 16 vCPUs (AMD EPYC), summing to 50 s.", "r²SCAN+rVV10 relaxation (11 atoms, 18 k-points, 6 steps): 27 s on 4 vCPUs (Intel Xeon).", "r²SCAN+rVV10 single point with band energies, 3 runs (11 atoms, 36 k-points): from 6 s (bands at 66 k-points) to 10 s (bands at 45 k-points) on 16 vCPUs, summing to 24 s.", "r²SCAN+rVV10+SOC single point with band energies (11 atoms, 18 k-points, bands at 13 k-points): 6 s on 16 vCPUs (AMD EPYC).", "Together these used 33 vCPU-minutes."]}}